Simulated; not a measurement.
{"series": "The ions of RuFₙ(CO)3, in the gas", "what_changes": "the number of F ligands, n", "about": "These values are gathered from the members' own records, and the series may have further members that aren't given here. A pair of members is compared in the methods that have both. The methods disagree on it if two put it in opposite orders, each by more than any stated margin, and it's otherwise too close to tell if one is within that margin. Signs are counted likewise. A percentage is null where the mean size is within the margin. Agreement between methods doesn't show that they're right.", "quantities": [{"quantity": "the vertical ionisation energy, in eV", "methods_and_checks": ["Single points in PySCF, in a triple-zeta basis with diffuse functions (quadruple zeta for CCSD(T)), on ωB97X-D3(BJ) structures, with a shared spin–orbit shift and, unless the value is vertical, zero-point energy. A member may never have been made. The check that follows covers only the members that are marked as within it. On 24 measured vertical ionisation energies of transition metals' compounds (d⁰ and d¹⁰ halides and oxides, metallocenes and two carbonyls), ωB97M-V is off by a mean of 0.22 eV (2.3%), which passes the limit of 5% that was set beforehand, as do its trends."], "members": [{"member": "Ru(CO)3", "ωB97M-V": 7.92, "PBE0-D3(BJ)": 8.1, "r²SCAN-D4": 8.23, "B2GP-PLYP-D3(BJ)": 8.4, "CCSD(T)": 8.19}, {"member": "RuF(CO)3", "ωB97M-V": 9.16, "PBE0-D3(BJ)": 9.26, "r²SCAN-D4": 9.3, "B2GP-PLYP-D3(BJ)": 9.45, "CCSD(T)": 9.26}], "agreement": {"margin": 0.05, "all methods": {"on_each_member's_sign": {"agree": 2, "disagree": 0}, "on_each_pair's_order": {"agree": 1, "disagree": 0}}, "PBE0-D3(BJ) against ωB97M-V": {"on_each_member's_sign": {"agree": 2, "disagree": 0}, "on_each_pair's_order": {"agree": 1, "disagree": 0}, "mean_difference": 0.14, "mean_absolute_difference_as_percent_of_the_mean_size": 1.6, "mean_absolute_difference_in_changes_between_members_as_percent_of_their_mean_size": 6.5}, "r²SCAN-D4 against ωB97M-V": {"on_each_member's_sign": {"agree": 2, "disagree": 0}, "on_each_pair's_order": {"agree": 1, "disagree": 0}, "mean_difference": 0.225, "mean_absolute_difference_as_percent_of_the_mean_size": 2.6, "mean_absolute_difference_in_changes_between_members_as_percent_of_their_mean_size": 13.7}, "B2GP-PLYP-D3(BJ) against ωB97M-V": {"on_each_member's_sign": {"agree": 2, "disagree": 0}, "on_each_pair's_order": {"agree": 1, "disagree": 0}, "mean_difference": 0.385, "mean_absolute_difference_as_percent_of_the_mean_size": 4.5, "mean_absolute_difference_in_changes_between_members_as_percent_of_their_mean_size": 15.3}, "CCSD(T) against ωB97M-V": {"on_each_member's_sign": {"agree": 2, "disagree": 0}, "on_each_pair's_order": {"agree": 1, "disagree": 0}, "mean_difference": 0.185, "mean_absolute_difference_as_percent_of_the_mean_size": 2.2, "mean_absolute_difference_in_changes_between_members_as_percent_of_their_mean_size": 13.7}}}, {"quantity": "the adiabatic ionisation energy, in eV", "methods_and_checks": ["Single points in PySCF, in a triple-zeta basis with diffuse functions (quadruple zeta for CCSD(T)), on ωB97X-D3(BJ) structures, with a shared spin–orbit shift and, unless the value is vertical, zero-point energy. A member may never have been made. Each ion has the lowest form that any start reached. Other isomers weren't searched for, and may lie lower. The check that follows covers only the members that are marked as within it. On 23 measured adiabatic ionisation energies of transition metals' compounds (small oxides, carbonyls, Cp compounds and three monofluorides), ωB97M-V is off by a mean of 0.22 eV (2.9%), which passes the limit of 5% that was set beforehand, as do its trends."], "members": [{"member": "Ru(CO)3", "note": "ωB97M-V is 0.38 eV from CCSD(T) for this value, so the main value is unsure.", "ωB97M-V": 7.16, "PBE0-D3(BJ)": 7.47, "r²SCAN-D4": 7.69, "B2GP-PLYP-D3(BJ)": 7.8, "CCSD(T)": 7.53}, {"member": "RuF(CO)3", "ωB97M-V": 8.07, "PBE0-D3(BJ)": 8.09, "r²SCAN-D4": 8.05, "B2GP-PLYP-D3(BJ)": 8.17, "CCSD(T)": 8.08}], "agreement": {"margin": 0.05, "all methods": {"on_each_member's_sign": {"agree": 2, "disagree": 0}, "on_each_pair's_order": {"agree": 1, "disagree": 0}}, "PBE0-D3(BJ) against ωB97M-V": {"on_each_member's_sign": {"agree": 2, "disagree": 0}, "on_each_pair's_order": {"agree": 1, "disagree": 0}, "mean_difference": 0.165, "mean_absolute_difference_as_percent_of_the_mean_size": 2.2, "mean_absolute_difference_in_changes_between_members_as_percent_of_their_mean_size": 31.9}, "r²SCAN-D4 against ωB97M-V": {"on_each_member's_sign": {"agree": 2, "disagree": 0}, "on_each_pair's_order": {"agree": 1, "disagree": 0}, "mean_difference": 0.255, "mean_absolute_difference_as_percent_of_the_mean_size": 3.6, "mean_absolute_difference_in_changes_between_members_as_percent_of_their_mean_size": 60.4}, "B2GP-PLYP-D3(BJ) against ωB97M-V": {"on_each_member's_sign": {"agree": 2, "disagree": 0}, "on_each_pair's_order": {"agree": 1, "disagree": 0}, "mean_difference": 0.37, "mean_absolute_difference_as_percent_of_the_mean_size": 4.9, "mean_absolute_difference_in_changes_between_members_as_percent_of_their_mean_size": 59.3}, "CCSD(T) against ωB97M-V": {"on_each_member's_sign": {"agree": 2, "disagree": 0}, "on_each_pair's_order": {"agree": 1, "disagree": 0}, "mean_difference": 0.19, "mean_absolute_difference_as_percent_of_the_mean_size": 2.5, "mean_absolute_difference_in_changes_between_members_as_percent_of_their_mean_size": 39.6}}}, {"quantity": "the adiabatic electron affinity, in eV", "methods_and_checks": ["Single points in PySCF, in a triple-zeta basis with diffuse functions (quadruple zeta for CCSD(T)), on ωB97X-D3(BJ) structures, with a shared spin–orbit shift and, unless the value is vertical, zero-point energy. A member may never have been made. Each ion has the lowest form that any start reached. Other isomers weren't searched for, and may lie lower. The check that follows covers only the members that are marked as within it. On 36 measured adiabatic electron affinities of transition metals' compounds (mostly oxides and carbonyls, with only two halides), ωB97M-V is off by a mean of 0.20 eV (9.8%), which passes the limit of 12% that was set beforehand, as do its trends."], "members": [{"member": "Ru(CO)3", "ωB97M-V": 1.58, "PBE0-D3(BJ)": 1.81, "r²SCAN-D4": 2.0, "B2GP-PLYP-D3(BJ)": 1.99, "CCSD(T)": 1.79}, {"member": "RuF(CO)3", "note": "ωB97M-V is 0.39 eV from CCSD(T) for this value, so the main value is unsure.", "ωB97M-V": 2.41, "PBE0-D3(BJ)": 2.66, "r²SCAN-D4": 2.86, "B2GP-PLYP-D3(BJ)": 3.11, "CCSD(T)": 2.8}], "agreement": {"margin": 0.05, "all methods": {"on_each_member's_sign": {"agree": 2, "disagree": 0}, "on_each_pair's_order": {"agree": 1, "disagree": 0}}, "PBE0-D3(BJ) against ωB97M-V": {"on_each_member's_sign": {"agree": 2, "disagree": 0}, "on_each_pair's_order": {"agree": 1, "disagree": 0}, "mean_difference": 0.24, "mean_absolute_difference_as_percent_of_the_mean_size": 12.0, "mean_absolute_difference_in_changes_between_members_as_percent_of_their_mean_size": 2.4}, "r²SCAN-D4 against ωB97M-V": {"on_each_member's_sign": {"agree": 2, "disagree": 0}, "on_each_pair's_order": {"agree": 1, "disagree": 0}, "mean_difference": 0.435, "mean_absolute_difference_as_percent_of_the_mean_size": 21.8, "mean_absolute_difference_in_changes_between_members_as_percent_of_their_mean_size": 3.6}, "B2GP-PLYP-D3(BJ) against ωB97M-V": {"on_each_member's_sign": {"agree": 2, "disagree": 0}, "on_each_pair's_order": {"agree": 1, "disagree": 0}, "mean_difference": 0.555, "mean_absolute_difference_as_percent_of_the_mean_size": 27.8, "mean_absolute_difference_in_changes_between_members_as_percent_of_their_mean_size": 34.9}, "CCSD(T) against ωB97M-V": {"on_each_member's_sign": {"agree": 2, "disagree": 0}, "on_each_pair's_order": {"agree": 1, "disagree": 0}, "mean_difference": 0.3, "mean_absolute_difference_as_percent_of_the_mean_size": 15.0, "mean_absolute_difference_in_changes_between_members_as_percent_of_their_mean_size": 21.7}}}, {"quantity": "the peak of the total cross section for ionisation by electrons, in Å²", "methods_and_checks": ["The binary-encounter-Bethe (BEB) model, on PySCF's Hartree–Fock orbitals with its threshold moved to DFT's ionisation energy, or on G₀W₀'s levels from ωB97X-D3(BJ). Both have core potentials beyond Ne. On 1 measured peak cross section of a transition metal's compound, BEB on Hartree–Fock's levels is off by 0.30 Å² (2.0%), but that is too few to judge."], "members": [{"member": "Ru(CO)3", "BEB on Hartree–Fock's levels": 13.4, "BEB on G₀W₀'s levels": 15.7}, {"member": "RuF(CO)3", "BEB on Hartree–Fock's levels": 13.0, "BEB on G₀W₀'s levels": 15.8}], "agreement": {"BEB on G₀W₀'s levels against BEB on Hartree–Fock's levels": {"on_each_member's_sign": {"agree": 2, "disagree": 0}, "on_each_pair's_order": {"agree": 0, "disagree": 1}, "mean_difference": 2.55, "mean_absolute_difference_as_percent_of_the_mean_size": 19.3, "mean_absolute_difference_in_changes_between_members_as_percent_of_their_mean_size": 125.0}}}, {"quantity": "the mean static electronic polarisability, in Å³", "methods_and_checks": ["ωB97M-V without its VV10 term, in PySCF, with all electrons in x2c-TZVPPall and diffuse functions. The polarisability is the electronic part alone, from the dipole in small static fields. The check that follows covers only the members that are marked as within it. On 16 measured polarisabilities (of hydrides, halides, three metallocenes and OsO4), ωB97M-V is off by a mean of 0.31 Å³ (3.6%), which passes the limit of 6% that was set beforehand, as do its trends."], "members": [{"member": "Ru(CO)3", "ωB97M-V": 12.8}, {"member": "RuF(CO)3", "ωB97M-V": 12.0}]}]}